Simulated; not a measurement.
{"formula": "Si", "crystal": "Si", "space_group": "Fd-3m", "property": "how much a point defect lowers the lattice thermal conductivity", "of": {"defect": "Y on Si's site", "site": "8a (0.125, 0.125, 0.125)", "charge": -1, "unpaired_electrons": 0, "guest's_distance_from_that_site_in_r²SCAN_Å": 0.84, "masses_amu": {"Y": 88.9, "Si": 28.1}, "1e20_per_cm3_as_percent_of_the_atoms": 0.2}, "series": ["Defects on Si's site in Si, at a charge of −1, as scatterers of heat", "Y on Si's site in Si, at each charge, as a scatterer of heat", "Y on Si's site in different crystals, at a charge of −1, as a scatterer of heat"], "method": {"programs": "VASP 6.6.1 for the forces, phono3py 4.13 for three-phonon scattering and the Boltzmann equation, FourPhonon 1.3 for four-phonon scattering, and our own scripts for the sum over the three lowest branches, isotope scattering (by Tamura's formula), relaxations, force constants and T-matrix", "steps": ["The defect's spin and starting structure were taken from a separate search of ours in VASP, among several structures. By that search's energies in r²SCAN, set against HSE06's band edges, this is its stable charge for Fermi levels from 0.66 to 1.14 eV above the valence-band top, in a gap of 1.14 eV.", "It was relaxed in r²SCAN in supercells of 64 and 216 sites, and from r²SCAN's structure in HSE06 and in PBEsol in 64, each at that method's own lattice constants, in a uniform background charge. Since one k-point can distort a defect in the small supercell, r²SCAN relaxed it there with 4 symmetric ones, and the force that one alone then leaves was taken out of the other two methods' relaxations. Its distances and stretching constants are given for the large supercell in r²SCAN, and for the small one in the other two.", "In each of those, force constants were calculated for the guest and its first neighbours, and for any far-moved or spin-bearing atoms and their neighbours, by moves of ±0.02 Å, with symmetry used for equivalent atoms. In r²SCAN's small supercell that was done for the nearest 20 atoms, out to about the second neighbours, and every method takes the outer ones' part from there. HSE06 and PBEsol take the change from the small supercell to the large one from r²SCAN. Further out, to about 11 Å, the change in the force constants comes from the defect's strain and the pure crystal's third-order constants.", "Each phonon's rate of scattering is the T-matrix's, which holds to all orders for one defect in an endless crystal (after Mingo and others, 2010). It's averaged over the defect's orientations, multiplied by the concentration, and added to the phonon's other rates. A rate that is given for a frequency is a weighted mean over the phonons within about 12% of it, each scaled to it as the fourth power (or within about 20% and as the square, for the pure crystal's). So near a sharp resonance it can be far from the rate at that very frequency. Mass and bonds interfere, so their separate parts don't add up to the whole. A resonance here is a frequency at which one scattering channel's phase shift rises through an odd multiple of π/2, where that channel scatters as strongly as it can. It may be sharp or very broad, and is counted only if the shift goes on by at least 0.1π before it falls back. The shifts are found with the crystal's spectrum smoothed over about 0.2% of its highest frequency, so a resonance that needs a sharper feature of that spectrum, such as a flat band's edge, isn't counted. In 200 tests on coarser grids of frequencies and wavevectors, 96% gave the same result within 3%. In the others the lowest resonance moved by up to 60%, or was found on only one grid.", "The pure crystal was relaxed in each method, at 0 K and with no thermal expansion. HSE06's was relaxed in r²SCAN with the hybrid's change in the forces and stress added, as found in a supercell of 64 atoms.", "Its harmonic force constants come from moving each atom by ±0.02 Å, in r²SCAN in a supercell of 216 atoms. HSE06's and PBEsol's are those, plus the method's own difference from r²SCAN in 64 atoms. Each supercell has one k-point, away from Γ, and a cutoff of 420 eV.", "Its third- and fourth-order constants were fitted to the forces in small, randomly shaken supercells, in r²SCAN and in PBEsol. HSE06 has no fit of its own. It takes r²SCAN's, with the third order multiplied by 1.02, the ratio of the two methods' cubic forces in one shaken supercell.", "The conductivity is the lattice's alone, with three-phonon, four-phonon and natural isotope scattering, and is a mean over directions unless one is named. Relaxation times were summed over a mesh of 29,791 wavevectors, except in the three lowest branches, which our own script summed over 6,000 distinct ones that crowd towards Γ. There the three- and four-phonon rates are interpolated, with the three-phonon ones near Γ calculated on meshes two and four times as fine. For longer waves than were calculated, both are taken to fall as the square of the frequency. What the full solution of the Boltzmann equation adds to the relaxation times' result was taken from a mesh of 9,261 wavevectors, and the tunnelling between branches was added."], "known_error": "This method missed our pass mark against measurements at 300 K. For 11 impurities that give few free carriers, r²SCAN's added thermal resistivity is typically off by a factor of 1.6, either way, where the mark was 1.5. The worst three are off by 2.5 to 3, and the conductivity itself typically by 22%. Of 21 pairs of their samples that differ clearly, 15 are in the right order. A twelfth impurity gave no result. It's much worse for dopants that give free carriers. For five in Si, 3C-SiC and GaN, the measured added resistivity is typically four times r²SCAN's, and can be far more, probably because the carriers' own scattering is left out. So these values aren't those of a crystal with that many free carriers. The change in the force constants is cut off beyond the nearest atoms, in every method alike. Against r²SCAN's own forces for a frozen sound wave, on ten dopants, that put the bonds' part of the scattering off by about 10% in the middle of the acoustic band, and by a typical factor of 1.5 (2.7 at worst) at the lowest frequencies tested, either way. Against published calculations of 12 defects, r²SCAN's added resistivity is within 40% for nine. For three shallow dopants it's about two to four times smaller than theirs, which we haven't explained."}, "results": {"r²SCAN": {"mean_conductivity_at_300_K_without_free_carriers_W_per_m_K": {"pure": 159, "1e17 per cm³": 156, "1e18 per cm³": 145, "1e19 per cm³": 104, "1e20 per cm³": 39.1, "1e21 per cm³": 9.94}, "defects_per_cm3_that_lower_it_by": {"a tenth": 1.3e+18, "half": 2.3e+19}, "with_1e20_defects_per_cm3": {"fall_at_300_K_percent": 75, "added_thermal_resistivity_at_300_K_m_K_per_kW": 19, "conductivity_at_300_K_with_part_of_the_scattering_W_per_m_K": {"the change of mass alone": 86.4, "the change of the bonds alone": 43.0}, "other_conductivities_W_per_m_K": {"at 200 K": {"pure": 285, "with_defects": 48.8}, "at 400 K": {"pure": 110, "with_defects": 33.8}, "at 600 K": {"pure": 67.1, "with_defects": 26.8}, "with boundaries that limit free paths to 20 nm, at 300 K": {"pure": 17.9, "with_defects": 11.0}, "with boundaries that limit free paths to 100 nm, at 300 K": {"pure": 46.2, "with_defects": 18.3}, "with boundaries that limit free paths to 1000 nm, at 300 K": {"pure": 95.0, "with_defects": 25.3}}, "below_which_half_of_the_heat_is_carried_by_relaxation_times_at_300_K": {"frequency_THz": {"pure": 3.1}, "free_path_nm": {"pure": 370}}, "mean_scattering_rates_of_phonons_at_300_K_per_ns": {"1 THz": {"by_their_mass_alone": 0.14, "in_the_pure_crystal": 0.95}, "1.5 THz": {"by_their_mass_alone": 0.87}, "2 THz": {"by_their_mass_alone": 4.0, "in_the_pure_crystal": 5.5}, "3 THz": {"by_their_mass_alone": 110, "in_the_pure_crystal": 14}, "4 THz": {"by_their_mass_alone": 94, "in_the_pure_crystal": 41}, "6 THz": {"by_their_mass_alone": 49, "in_the_pure_crystal": 53}}}, "lowest_resonance": {"frequency_THz": 1.1}, "the_guest's_neighbours": [{"to": "3 Si", "distance_Å": 2.79, "stretching_constant_eV_per_Å2": 5.8}, {"to": "1 Si", "distance_Å": 2.88, "stretching_constant_eV_per_Å2": 4.6}], "Si's_neighbours_in_the_pure_crystal": [{"to": "4 Si", "distance_Å": 2.36, "stretching_constant_eV_per_Å2": 7.8}], "principal_stiffnesses_against_moving_that_atom_alone_eV_per_Å2": {"Y": [4.7, 4.7, 11.5], "Si in the pure crystal": [13.8, 13.8, 13.8]}}, "HSE06": {"mean_conductivity_at_300_K_without_free_carriers_W_per_m_K": {"pure": 167, "1e17 per cm³": 165, "1e18 per cm³": 153, "1e19 per cm³": 109, "1e20 per cm³": 41.5, "1e21 per cm³": 10.9}, "defects_per_cm3_that_lower_it_by": {"a tenth": 1.3e+18, "half": 2.3e+19}, "with_1e20_defects_per_cm3": {"fall_at_300_K_percent": 75, "added_thermal_resistivity_at_300_K_m_K_per_kW": 18, "conductivity_at_300_K_with_part_of_the_scattering_W_per_m_K": {"the change of mass alone": 90.6, "the change of the bonds alone": 46.8}, "other_conductivities_W_per_m_K": {"at 200 K": {"pure": 302, "with_defects": 52.6}, "at 400 K": {"pure": 116, "with_defects": 35.7}, "at 600 K": {"pure": 70.9, "with_defects": 28.3}, "with boundaries that limit free paths to 20 nm, at 300 K": {"pure": 18.1, "with_defects": 11.2}, "with boundaries that limit free paths to 100 nm, at 300 K": {"pure": 46.6, "with_defects": 18.6}, "with boundaries that limit free paths to 1000 nm, at 300 K": {"pure": 97.0, "with_defects": 25.7}}, "below_which_half_of_the_heat_is_carried_by_relaxation_times_at_300_K": {"frequency_THz": {"pure": 3.0}, "free_path_nm": {"pure": 440}}, "mean_scattering_rates_of_phonons_at_300_K_per_ns": {"1 THz": {"by_their_mass_alone": 0.14, "in_the_pure_crystal": 0.88}, "1.5 THz": {"by_their_mass_alone": 0.86, "in_the_pure_crystal": 2.3}, "2 THz": {"by_their_mass_alone": 3.9, "in_the_pure_crystal": 5.0}, "3 THz": {"by_their_mass_alone": 110, "in_the_pure_crystal": 13}, "4 THz": {"by_their_mass_alone": 92, "in_the_pure_crystal": 39}, "6 THz": {"by_their_mass_alone": 49, "in_the_pure_crystal": 56}}}, "lowest_resonance": {"frequency_THz": 1.1}, "the_guest's_neighbours": [{"to": "3 Si", "distance_Å": 2.78, "stretching_constant_eV_per_Å2": 6.0}, {"to": "1 Si", "distance_Å": 2.87, "stretching_constant_eV_per_Å2": 4.7}], "Si's_neighbours_in_the_pure_crystal": [{"to": "4 Si", "distance_Å": 2.35, "stretching_constant_eV_per_Å2": 8.1}], "principal_stiffnesses_against_moving_that_atom_alone_eV_per_Å2": {"Y": [4.9, 4.9, 11.9], "Si in the pure crystal": [14.3, 14.3, 14.3]}}, "PBEsol": {"no_result": "Relaxed in PBEsol with one k-point, it left r²SCAN's structure, so it was relaxed again with 4 symmetric ones. Its force constants, which have one k-point, then leave a distortion unstable, along which it gains under 1 meV with the symmetric ones. So that is probably the single k-point's doing, and no harmonic scattering rates can be given."}}, "structure": {"host": {"cell_in_Å": {"r²SCAN": {"a": 5.44}, "HSE06": {"a": 5.432}, "PBEsol": {"a": 5.436}}, "sites_in_r²SCAN": [["Si", "8a", 0.125, 0.125, 0.125]], "origin_choice": 2, "starting_structure": "a measured one from the Crystallography Open Database"}, "the_guest's_place_in_r²SCAN_as_fractions_of_the_cell": [0.214, 0.036, 0.214], "nearby_atoms_in_r²SCAN_in_Å_from_the_guest_with_x_along_a_and_y_in_the_plane_of_a_and_b": [["Y", 0.0, 0.0, 0.0], ["Si", 0.89, 1.87, -1.87], ["Si", -1.87, 1.87, 0.89], ["Si", -1.87, -0.89, -1.87], ["Si", 1.66, -1.66, 1.67], ["Si", -0.54, -2.27, 2.27], ["Si", 2.27, -2.27, -0.54], ["Si", 2.27, 0.54, 2.27], ["Si", -0.53, 3.23, 2.24], ["Si", -0.53, -2.24, -3.23], ["Si", -3.23, -2.24, -0.53], ["Si", -3.23, 0.53, 2.24], ["Si", 2.24, 3.23, -0.53], ["Si", 2.24, 0.53, -3.23], ["Si", 3.6, -0.84, -1.87], ["Si", 3.6, 1.87, 0.84], ["Si", 0.84, 1.87, 3.6], ["Si", 0.84, -3.6, -1.87], ["Si", -1.87, -0.84, 3.6], ["Si", -1.87, -3.6, 0.84]]}, "notes": {"on all the methods": ["These values are for this defect alone, spread at random, with no clusters or precipitates. The higher concentrations may be far more than the crystal can dissolve.", "A charged defect comes with free carriers or with other defects that balance its charge, and their own scattering is left out, as is any heat that carriers conduct. For a shallow dopant, the free carriers can scatter more than the dopant does.", "In r²SCAN the guest has moved 0.8 Å off the site of the Si that it replaces, so it isn't a plain substitution.", "Spin–orbit coupling is left out.", "In r²SCAN, the added resistivity at 1e20 per cm³ changes by 2.8% without the finest mesh of wavevectors, by relaxation times, and by 3.3% if the second neighbours' own force constants come from the strain alone.", "In the small supercell, one k-point leaves a force of up to 0.18 eV/Å in r²SCAN on the structure that was relaxed with several. So the defect feels its periodic images strongly there, and the other methods' differences from r²SCAN are less sure.", "The pure crystal's own force constants and scattering rates were calculated once beforehand, in 83 core-hours, which the runs below leave out.", "VASP prints its BRMIX warning once in a charged cell's first, rough run, since that starts from neutral atoms' density. That one is harmless."], "on r²SCAN": ["The guest is held so loosely that it would move by 0.22 Å (root mean square) along its softest direction at 300 K, against 0.07 Å in the pure crystal. Harmonic force constants describe that poorly, so these values are rough.", "Left free, it lost some of the symmetry of r²SCAN's structure in the small supercell, but gained only 3 meV by that. The single k-point lacks that symmetry too and is the likely cause, so it was relaxed again with the symmetry held, and that is the structure used."], "on HSE06": ["The guest is held so loosely that it would move by 0.21 Å (root mean square) along its softest direction at 300 K, against 0.07 Å in the pure crystal. Harmonic force constants describe that poorly, so these values are rough.", "Left free, it lost some of the symmetry of r²SCAN's structure in the small supercell, but gained under 1 meV by that. The single k-point lacks that symmetry too and is the likely cause, so it was relaxed again with the symmetry held, and that is the structure used."]}, "run_times": ["r²SCAN relaxation in VASP, 3 runs (64 to 216 atoms): 521 to 1,346 s each on 32 vCPUs (AMD EPYC, Intel Xeon).", "r²SCAN relaxation in VASP (64 atoms): 52 s on 16 vCPUs (AMD EPYC).", "r²SCAN force constants in VASP (64 atoms): 1,002 s on 16 vCPUs (Intel Xeon).", "the change in the force constants, and the supercell's stability, 5 runs: 1 to 2 s each on 4 vCPUs (AMD EPYC, Intel Xeon).", "r²SCAN force constants in VASP, 4 runs (216 atoms): 770 to 1,190 s each on 32 vCPUs (AMD EPYC, Intel Xeon).", "the change in the force constants, matched between the supercells, 2 runs: 1 s each on 4 vCPUs (Intel Xeon).", "the T-matrix, and the Boltzmann equation in phono3py, 2 runs: 301 to 443 s each on 16 vCPUs (AMD EPYC, Intel Xeon).", "the scattering's phase shifts, for any resonances, 2 runs: 83 to 92 s each on 16 vCPUs (AMD EPYC).", "HSE06 relaxation in VASP, 2 runs (64 atoms): 334 to 408 s each on 16 vCPUs (AMD EPYC, Intel Xeon).", "HSE06 force constants in VASP, 2 runs (64 atoms): 550 to 2,462 s each on 16 vCPUs (AMD EPYC, Intel Xeon).", "PBEsol relaxation in VASP, 5 runs (64 atoms): 23 to 257 s each on 16 vCPUs (AMD EPYC, Intel Xeon).", "PBEsol force constants in VASP, 2 runs (64 atoms): 621 to 676 s each on 16 vCPUs (AMD EPYC, Intel Xeon).", "PBEsol relaxation in VASP, 4 runs (64 atoms): 147 to 462 s each on 32 vCPUs (AMD EPYC, Intel Xeon)."]}